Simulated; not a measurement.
{"formula": "CaMgNi4", "space_group": "F-43m", "property": "Raman spectrum", "method": {"name": "harmonic modes at Γ, from force constants by displacements in r²SCAN", "program": "The DFT code, with our own scripts for the modes and their symmetries", "known_error": "In our tests on 8 metals, half of 23 measured Raman lines were met within 2.1%, but three were 13 to 15% off."}, "notes": ["The lines' areas aren't calculated.", "Scattering by magnons is left out.", "The k-points can move a metal's low modes far: in our tests a denser mesh raised one by half in one metal, and made a large imaginary one real in another."], "caution": "Some of these results are doubtful; see the notes after them.", "structure": {"cell": {"a": 6.946}, "sites": [["Ca", "4a", 0, 0, 0], ["Mg", "4c", 0.25, 0.25, 0.25], ["Ni", "16e", 0.6242, 0.6242, 0.6242]], "relaxed_in": "r²SCAN", "starting_structure": "a calculated one from the Materials Project"}, "values": {"lines_allowed_by_symmetry": 5, "strongest_line_cm-1": null, "strongest_line_percent_of_area": null, "strongest_line_efficiency_1e-9_per_cm_per_sr": null, "total_efficiency_1e-9_per_cm_per_sr": null, "lines": [{"frequency_cm-1": 165, "symmetry": "T2", "kinetic_energy_and_motion": "Ni 50%, Ca 25%, Mg 25%"}, {"frequency_cm-1": 171, "symmetry": "E", "kinetic_energy_and_motion": "Ni 100%"}, {"frequency_cm-1": 228, "symmetry": "T2", "kinetic_energy_and_motion": "Ni 66%, Mg 30%"}, {"frequency_cm-1": 277, "symmetry": "T2", "kinetic_energy_and_motion": "Ca 57%, Mg 38%"}, {"frequency_cm-1": 284, "symmetry": "A1", "kinetic_energy_and_motion": "Ni 100%"}], "optical_modes_by_where_symmetry_allows_them": {"Raman": "A1 + E", "Raman and infrared": "3T2", "neither Raman nor infrared": "T1"}}, "ground_state": {"method": "r²SCAN", "program": "dft", "energy_above_hull_meV_per_atom": 7, "magnetic_order": "ferromagnetic"}, "notes_on_the_results": {"notes": ["In r²SCAN the crystal has no gap, so any laser would be in resonance.", "A separate calculation of its harmonic spectrum, by frozen waves, found no imaginary mode at its own wavevectors.", "The remaining notes are on the crystal's structure and ground state.", "DFT often gives a metal weak moments that the real one lacks, so this one's may not be real."]}, "run_times": {"this_property": ["r²SCAN finite-difference Γ-point phonons with their ground state (6 atoms, 1,024 k-points, spin-polarised): 79 s on 16 vCPUs (AMD EPYC)."]}}